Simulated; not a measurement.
{"material": "amorphous SiO₂/largely crystalline HfO₂ with an oxide layer of 75% Sr and 25% Eu", "family": "dipole layers between amorphous silica and largely crystalline hafnia", "design": {"dopant": "Eu", "codopant": "Sr", "share": 75}, "added_cations_1e14_per_cm2": {"Eu": 1.81, "Sr": 5.44}, "method": "Learned potentials made this structure. NEP89 quenched the two films, and PET-MAD relaxed them, and then, with every mass set to 25 u, melted the middle of the stack at 5000 K, held it at 3200 K for 4.5 ps, cooled it to 1400 K in 9 ps and then to 100 K, and relaxed it. r²SCAN in VASP at 420 eV (PAW, Γ point, dipole correction) then relaxed it for up to 12 steps, towards 0.12 eV/Å. Atoms tagged 0 stayed where the potentials put them, and those tagged 2 moved as one body. A threshold shift is the vacuum step of a blank, which is the same stack with a layer of HfO₂, less this stack's. The learned potential is poor for open 4f shells, so it melted Y in place of Eu, and only the DFT relaxation tells the two apart. There Eu is trivalent, with its 4f electrons held in the core, so their levels are left out of the gap. Our DFT code has no PAW file of Eu, Gd or Yb with 4f in the core, so VASP calculated these cells. The undoped ones are our DFT code's.", "check_against_measurements": "This method missed its check: for six elements, differences between mean shifts were 0.32 V off, where 0.25 was allowed and predicting no change gives 0.44. That supports a large change's direction, and not its size. The other quantities are unchecked. No measured shift was compared for Eu. Measured with Sr alone, in other stacks: the most negative of five caps of unknown dose (Kirsch et al., Applied Physics Letters, 2008), whose shifts were 0.25 to 0.6 V in size (Sivasubramani et al., VLSI Symposium 2007).", "limits": "There is no silicon channel, gate metal or fixed charge, and the layer was put at the interface by hand. The potentials have no explicit long-range electrostatics. PET-MAD's energies favour large dipoles more than r²SCAN's do, so it probably exaggerates differences between layers. The slab's free faces can set its gap. The melt's height is fixed by an assumed volume for each oxide, which the added thickness mostly repeats.", "note": "This is one small glass. Its step scatters from glass to glass by 0.6 to 1.2 V, depending on the layer, so only the mean of many is a prediction. A state's shares are of its weight inside VASP's PAW spheres, and another division would give other shares.", "zero_of_the_shifts": "The blank only adds HfO₂ to HfO₂, which should shift nothing, yet its vacuum step lies 0.26 ± 0.05 V from that of the stack with no layer, for an unknown cause. So the zero of these shifts is unsure by about that much, and those from the blank were mostly more negative than the measured ones.", "threshold_shift_of_all_cells_V": {"mean": -1.008, "standard_error": 0.083, "cells": 128, "mean_from_the_stack_with_no_layer": -0.743}, "r2SCAN": {"vacuum_step_hafnia_less_silica_eV": -1.134, "slab_gap_eV": 3.717, "highest_filled_state_shares": {"O": 0.97, "Si": 0.01, "Hf": 0.0, "Sr": 0.02, "Eu": 0.0}, "lowest_empty_state_shares": {"O": 0.3, "Si": 0.01, "Hf": 0.52, "Sr": 0.12, "Eu": 0.05}, "threshold_shift_V": -0.455, "largest_force_left_eV_per_angstrom": 0.56, "dopants": {"Eu": {"effective_coordination_number": 4.84, "oxygen_bond_angstrom": 2.311, "share_of_its_oxygens_on_Si": 0.64, "share_of_its_oxygens_on_Hf": 0.36}, "Sr": {"effective_coordination_number": 5.64, "oxygen_bond_angstrom": 2.574, "share_of_its_oxygens_on_Si": 0.32, "share_of_its_oxygens_on_Hf": 0.68}}, "Si_O_Si_bridges": 44, "oxygens_on_one_Si": 9, "O_O_bonds": 0}, "structure_from_the_learned_potentials": {"cell_angstrom": [10.5, 10.5, 29.0], "elements": "O Si O O Si O O O O O O O Si Si O O Si Si O O Si O O O O O O Si Si O Si Si O Si Si Si O Si O O O Si Si O O O O O Si Si O O Si Si O O O O O O Si O O O O Si O O O O Si O O O O Hf O O Hf O O O O O O O Hf O O O O O O Hf O O O O Hf O O O Hf Hf O O Hf Hf O O O O O O O O Hf O Hf O Hf Hf O Hf O Hf O Hf O Hf Hf O Hf O O Hf O Hf Hf O O Hf O Hf O O O Sr Sr Sr O Sr O Eu Sr O O O O Eu Sr", "tags": "11101010001001110000010010011111101100010101111100010010000101001011001012222211221111222121212211221211112221111112122212222121211121212221121111111111111111111", "positions_angstrom": [[2.158, 5.179, 10.121], [9.222, 5.768, 13.419], [3.161, 1.444, 11.241], [10.174, 3.996, 5.174], [4.467, 2.298, 10.91], [6.128, 1.006, 5.652], [5.721, 1.504, 10.22], [4.032, 7.667, 8.276], [0.287, 7.834, 7.49], [8.171, 8.088, 7.84], [5.553, 10.374, 12.535], [9.475, 1.37, 5.566], [5.433, 10.312, 6.546], [2.856, 3.998, 9.357], [9.999, 8.77, 9.839], [8.829, 2.692, 11.484], [9.619, 8.668, 8.24], [2.504, 10.096, 6.808], [2.319, 4.42, 5.553], [2.261, 8.677, 6.006], [0.765, 8.012, 5.946], [6.967, 6.827, 9.972], [1.303, 0.606, 6.435], [10.314, 9.224, 5.335], [8.232, 6.594, 12.338], [5.412, 8.695, 6.229], [7.575, 3.194, 5.476], [10.182, 3.666, 11.328], [4.844, 9.05, 12.012], [4.264, 3.675, 10.156], [6.794, 6.579, 11.558], [9.07, 1.224, 10.613], [10.108, 4.204, 9.815], [4.936, 7.294, 6.971], [5.192, 4.317, 13.053], [1.548, 1.622, 10.614], [6.409, 2.52, 7.779], [6.594, 1.3, 8.84], [6.242, 6.45, 7.418], [2.053, 2.555, 9.317], [8.523, 5.543, 8.398], [0.769, 8.988, 10.873], [10.264, 0.127, 6.219], [8.078, 1.168, 9.35], [0.974, 2.761, 11.734], [3.614, 8.588, 13.01], [6.064, 5.203, 11.998], [5.98, 7.848, 12.15], [9.132, 2.937, 5.883], [0.816, 5.0, 5.806], [6.099, 10.469, 8.029], [2.013, 8.096, 10.212], [6.217, 2.586, 6.153], [9.75, 4.507, 8.272], [10.223, 4.93, 12.38], [9.269, 3.171, 7.487], [0.504, 5.069, 7.405], [4.152, 6.164, 6.095], [0.719, 6.55, 5.242], [4.351, 9.113, 10.446], [3.755, 4.588, 6.326], [3.863, 5.063, 13.559], [2.544, 9.824, 8.4], [3.454, 4.271, 7.889], [1.382, 10.467, 11.262], [7.463, 6.754, 8.411], [5.07, 2.792, 12.366], [0.006, 1.326, 9.936], [3.888, 0.28, 6.406], [4.923, 3.544, 5.827], [3.27, 8.663, 9.315], [9.679, 10.195, 7.682], [0.343, 9.538, 18.319], [2.765, 2.441, 21.806], [0.04, 2.433, 22.0], [4.17, 7.683, 22.296], [2.798, 0.684, 23.757], [8.049, 0.685, 23.757], [8.667, 0.98, 16.129], [2.974, 5.908, 18.322], [0.033, 5.93, 22.005], [8.043, 4.184, 23.771], [1.57, 1.923, 17.906], [8.135, 5.945, 17.14], [9.946, 6.829, 14.357], [7.668, 0.526, 14.494], [9.416, 4.18, 22.296], [2.793, 4.182, 23.766], [0.359, 0.678, 23.815], [5.391, 8.212, 17.512], [2.757, 5.927, 21.808], [4.25, 2.976, 17.973], [8.007, 5.927, 21.81], [8.515, 5.656, 19.202], [8.016, 2.443, 21.81], [0.04, 9.428, 21.997], [3.039, 9.849, 18.186], [6.643, 4.827, 19.089], [1.507, 2.432, 23.388], [8.046, 7.681, 23.761], [1.099, 7.646, 20.22], [5.605, 7.687, 23.826], [4.724, 4.87, 18.449], [1.625, 0.163, 16.737], [10.494, 0.632, 15.55], [9.186, 3.859, 20.0], [4.169, 4.184, 22.295], [6.758, 2.436, 23.393], [5.286, 9.432, 22.004], [1.397, 3.702, 19.836], [9.299, 0.725, 20.295], [7.658, 2.777, 16.452], [6.793, 10.279, 19.003], [4.034, 4.067, 20.217], [10.471, 5.821, 18.645], [0.355, 7.681, 23.82], [7.186, 4.532, 15.831], [5.609, 0.684, 23.818], [9.421, 7.679, 22.293], [5.602, 4.184, 23.824], [8.776, 9.819, 18.966], [4.175, 0.686, 22.292], [2.794, 7.68, 23.763], [6.753, 5.933, 23.396], [5.29, 2.436, 22.003], [0.001, 2.198, 19.428], [5.283, 5.935, 22.009], [1.865, 9.4, 19.845], [2.764, 9.431, 21.807], [1.654, 5.765, 19.77], [7.225, 7.827, 16.99], [1.446, 0.892, 20.183], [1.506, 9.428, 23.388], [4.014, 8.127, 20.134], [8.016, 9.431, 21.808], [2.984, 2.338, 19.565], [0.352, 4.179, 23.822], [9.426, 0.68, 22.29], [6.756, 9.432, 23.39], [4.283, 0.777, 20.103], [2.755, 0.867, 15.229], [1.502, 5.928, 23.392], [8.413, 9.474, 16.854], [4.886, 9.489, 19.063], [8.415, 4.686, 14.273], [9.17, 1.351, 18.066], [8.572, 0.198, 11.747], [2.041, 6.238, 12.102], [6.921, 2.294, 19.653], [4.428, 7.266, 15.228], [6.843, 7.499, 15.143], [3.79, 2.995, 15.607], [0.52, 8.429, 12.364], [6.971, 1.444, 12.756], [8.464, 8.84, 13.464], [1.76, 8.874, 15.576], [5.314, 5.178, 16.503], [5.973, 3.706, 14.347], [8.342, 7.765, 19.077], [1.976, 9.913, 13.674], [0.158, 7.377, 16.705]]}, "structure_after_r2SCAN": {"cell_angstrom": [10.5, 10.5, 29.0], "elements": "O Si O O Si O O O O O O O Si Si O O Si Si O O Si O O O O O O Si Si O Si Si O Si Si Si O Si O O O Si Si O O O O O Si Si O O Si Si O O O O O O Si O O O O Si O O O O Si O O O O Hf O O Hf O O O O O O O Hf O O O O O O Hf O O O O Hf O O O Hf Hf O O Hf Hf O O O O O O O O Hf O Hf O Hf Hf O Hf O Hf O Hf O Hf Hf O Hf O O Hf O Hf Hf O O Hf O Hf O O O Sr Sr Sr O Sr O Eu Sr O O O O Eu Sr", "tags": "11101010001001110000010010011111101100010101111100010010000101001011001012222211221111222121212211221211112221111112122212222121211121212221121111111111111111111", "positions_angstrom": [[2.21, 5.064, 10.187], [9.39, 5.709, 13.268], [3.203, 1.437, 11.326], [10.174, 3.996, 5.174], [4.529, 2.267, 10.956], [6.128, 1.006, 5.652], [5.756, 1.457, 10.239], [4.032, 7.667, 8.276], [0.287, 7.834, 7.49], [8.171, 8.088, 7.84], [5.471, 10.412, 12.54], [9.475, 1.37, 5.566], [5.433, 10.312, 6.546], [2.918, 3.933, 9.36], [10.013, 8.732, 9.831], [8.905, 2.709, 11.464], [9.619, 8.668, 8.24], [2.504, 10.096, 6.808], [2.319, 4.42, 5.553], [2.261, 8.677, 6.006], [0.765, 8.012, 5.946], [6.934, 6.746, 9.947], [1.303, 0.606, 6.435], [10.314, 9.224, 5.335], [8.389, 6.481, 12.176], [5.412, 8.695, 6.229], [7.575, 3.194, 5.476], [10.294, 3.625, 11.276], [4.989, 9.026, 11.919], [4.337, 3.599, 10.116], [6.886, 6.569, 11.547], [9.085, 1.265, 10.558], [10.172, 4.177, 9.778], [4.936, 7.294, 6.971], [5.286, 4.291, 13.164], [1.605, 1.567, 10.569], [6.409, 2.52, 7.779], [6.594, 1.3, 8.84], [6.242, 6.45, 7.418], [2.148, 2.467, 9.287], [8.523, 5.543, 8.398], [0.844, 8.928, 10.77], [10.264, 0.127, 6.219], [8.102, 1.23, 9.292], [1.04, 2.67, 11.719], [3.782, 8.372, 12.818], [6.053, 5.311, 12.141], [6.264, 7.989, 12.024], [9.132, 2.937, 5.883], [0.816, 5.0, 5.806], [6.099, 10.469, 8.029], [2.075, 8.023, 10.14], [6.217, 2.586, 6.153], [9.75, 4.507, 8.272], [10.435, 4.899, 12.287], [9.269, 3.171, 7.487], [0.504, 5.069, 7.405], [4.152, 6.164, 6.095], [0.719, 6.55, 5.242], [4.432, 9.151, 10.375], [3.755, 4.588, 6.326], [3.926, 4.963, 13.712], [2.544, 9.824, 8.4], [3.454, 4.271, 7.889], [1.502, 10.401, 11.07], [7.463, 6.754, 8.411], [5.141, 2.828, 12.379], [0.039, 1.313, 9.915], [3.888, 0.28, 6.406], [4.923, 3.544, 5.827], [3.313, 8.681, 9.296], [9.679, 10.195, 7.682], [0.841, 9.322, 17.987], [3.442, 2.162, 21.34], [0.716, 2.154, 21.535], [4.846, 7.403, 21.83], [3.474, 0.405, 23.291], [8.726, 0.406, 23.292], [9.171, 0.659, 15.868], [3.485, 5.66, 17.868], [0.71, 5.65, 21.54], [8.72, 3.904, 23.306], [2.18, 1.752, 17.472], [8.75, 5.78, 16.77], [10.173, 6.749, 14.176], [7.927, 0.254, 14.429], [10.093, 3.9, 21.831], [3.47, 3.902, 23.301], [1.036, 0.399, 23.35], [5.899, 8.269, 17.116], [3.434, 5.648, 21.343], [4.802, 2.948, 17.49], [8.684, 5.648, 21.345], [9.108, 5.42, 18.833], [8.693, 2.164, 21.345], [0.717, 9.148, 21.532], [3.526, 9.543, 17.959], [7.291, 4.508, 18.601], [2.184, 2.153, 22.923], [8.723, 7.401, 23.296], [1.688, 7.382, 19.844], [6.282, 7.408, 23.36], [5.3, 4.769, 18.105], [2.149, -0.166, 16.485], [10.969, 0.219, 15.172], [9.834, 3.616, 19.6], [4.846, 3.904, 21.83], [7.435, 2.156, 22.928], [5.963, 9.153, 21.539], [2.035, 3.474, 19.436], [9.98, 0.428, 19.863], [8.167, 2.482, 16.153], [7.353, 10.047, 18.757], [4.699, 3.811, 19.798], [11.057, 5.55, 18.25], [1.032, 7.402, 23.355], [7.61, 4.272, 15.714], [6.286, 0.404, 23.353], [10.098, 7.399, 21.828], [6.279, 3.904, 23.359], [9.247, 9.478, 18.701], [4.852, 0.406, 21.827], [3.471, 7.401, 23.298], [7.43, 5.654, 22.931], [5.967, 2.157, 21.538], [0.592, 1.984, 19.037], [5.96, 5.656, 21.544], [2.266, 9.219, 19.511], [3.441, 9.152, 21.342], [2.222, 5.523, 19.362], [7.619, 7.535, 16.507], [2.057, 0.717, 19.751], [2.183, 9.149, 22.923], [4.886, 7.608, 19.75], [8.693, 9.152, 21.343], [3.606, 2.143, 19.133], [1.029, 3.9, 23.357], [10.103, 0.401, 21.825], [7.433, 9.153, 22.925], [4.901, 0.578, 19.659], [3.174, 0.687, 15.01], [2.179, 5.648, 22.927], [8.9, 9.149, 16.616], [5.471, 9.213, 18.814], [8.603, 4.58, 14.075], [9.774, 1.168, 17.697], [8.57, 0.215, 11.657], [2.181, 6.246, 12.123], [7.516, 2.065, 19.195], [4.611, 7.36, 15.127], [7.185, 7.563, 14.71], [3.49, 2.945, 15.522], [0.641, 8.424, 12.279], [7.037, 1.404, 12.879], [8.75, 8.788, 13.178], [2.326, 8.625, 15.375], [6.072, 5.526, 16.368], [6.144, 3.631, 14.382], [8.986, 7.474, 18.913], [2.249, 9.945, 13.408], [0.549, 7.21, 16.422]]}, "run_times": ["melt and quench of 2 cells with the learned potential PET-MAD, 64 runs (161 atoms): 1,931 to 5,747 s each on 4 vCPUs (AMD EPYC, Intel Xeon).", "r²SCAN relaxation in VASP, 128 runs (161 atoms): 1,063 to 5,224 s each on 16 vCPUs (AMD EPYC, Intel Xeon).", "HSE06 single point in VASP, 4 runs (161 atoms): 1,303 to 2,457 s each on 16 vCPUs (AMD EPYC, Intel Xeon)."]}